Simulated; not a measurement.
{"formula": "Sr2EuOsO6", "space_group": "P2_1/c", "property": "magnetic ground state among collinear orders", "method": {"name": "r²SCAN", "program": "dft", "known_error": "On compounds whose moments are Eu's in our tests, it told rightly whether a magnet has a net moment or is an antiferromagnet in 40 of 65, gave a net moment to 25 of the 51 antiferromagnets, and gave moments to all 6 that have no magnetic order. Its competing phases and elements may have used any of our builds. Put on one zero, their energies agreed within 0.13 meV per atom in nine of ten, but about one magnetic run in fifty ended in another state."}, "notes": ["The moments are spins alone, and a site's is that within a sphere whose radius is about 0.4 of its atom's shortest bond. That holds only a third to three quarters of a 4d or 5d ion's spin.", "A label such as O1 counts that element's sites, in the structure's order.", "The values with spin–orbit coupling rest on a further run, with no atom moved and the spins started along c. All the others leave it out.", "r²SCAN puts Eu's filled 4f levels too high, which narrows the gap of a compound of divalent Eu or closes it, and its volume can be 5% too small. It also binds trivalent Eu too weakly, by about 0.6 eV for each Eu atom beyond its usual error, in our test against measurement.", "Beside the open 4f shell of trivalent Ce, Eu or Yb, the gap in r²SCAN usually opens at the 4f levels, and was 4 to 8 times too narrow in our tests on five oxides.", "The magnetic orders were compared without spin–orbit coupling, which is strong on Os, and can change which is lowest."], "caution": "Some of these results are doubtful; see the notes after them.", "values": {"magnetic_order": "antiferromagnetic", "kind_of_order_is_decided_in_this_method": true, "net_moment_μB_per_formula_unit": 0.0, "site_moments_μB": {"Eu": [6.03, -6.03], "Os": [1.31, -1.31, 1.28, -1.28], "O1": [0.07, -0.07], "O2": [0.12, -0.12, 0.07, -0.07], "O3": [0.11, -0.11, 0.07, -0.07]}, "with_spin_orbit": {"sizes_of_spin_moments_μB": {"Eu": 6.0, "Os": 1.25}}, "without_it_on_the_same_k_points": {"sizes_of_spin_moments_μB": {"Eu": 6.03, "Os": 1.29}}, "list_of_orders": [{"order": "the ground state's order (spins opposed in all of the Os–Os pairs at 5.82 Å, half at 5.84 Å, half at 5.87 Å, all at 5.90 Å and 1/3 of the Eu–Os pairs at 4.14 Å)", "energy_meV_per_magnetic_atom": -19.1}, {"order": "spins opposed in all of the Os–Os pairs at 5.82 Å, half at 5.84 Å, half at 5.87 Å, all at 5.90 Å and half of the Eu–Os pairs at 4.14 Å", "energy_meV_per_magnetic_atom": -18.2}, {"order": "spins opposed in none of the Os–Os pairs at 5.82 Å, all at 5.84 Å, all at 5.87 Å, none at 5.90 Å and 1/3 of the Eu–Os pairs at 4.14 Å", "energy_meV_per_magnetic_atom": -18.0}, {"order": "parallel spins", "energy_meV_per_magnetic_atom": 0}, {"order": "Eu opposed to Os (spins opposed in none of the Os–Os pairs at 5.82 Å, none at 5.84 Å, none at 5.87 Å, none at 5.90 Å and all of the Eu–Os pairs at 4.14 Å)", "energy_meV_per_magnetic_atom": 29}]}, "structure": {"cell": {"a": 5.816, "b": 5.904, "c": 10.05, "beta": 124.8}, "sites": [["Sr", "4e", 0.2609, 0.0414, 0.7505], ["Eu", "2a", 0, 0, 0], ["Os", "2d", 0.5, 0, 0.5], ["O", "4e", 0.1881, 0.0248, 0.2709], ["O", "4e", 0.2731, 0.6919, 0.0418], ["O", "4e", 0.3591, 0.23, 0.0465]], "relaxed_in": "r²SCAN", "starting_structure": "a guess, made by putting other elements into another crystal's structure, and relaxing or resizing it with learned potentials"}, "ground_state": {"method": "r²SCAN", "program": "dft", "energy_above_hull_meV_per_atom": 0}, "notes_on_the_results": {"notes": ["By their coarse meshes of k-points, the list's energies can be several meV off.", "Its Eu has a moment of about 6 μB, which marks it as trivalent, or nearly so. The real trivalent ion has no moment in its ground state, since its orbital moment, which is left out here, cancels its spin. r²SCAN also puts its one empty majority-spin 4f level at or just above the Fermi level, which closes any real gap or makes it far too narrow.", "Os spins are opposed in 2/3 of the Os–Os pairs at 5.82 Å and in half at 5.87 Å. Eu spins are opposed in 2/3 of the Eu–Eu pairs at 5.82 Å and in half at 5.87 Å. The spins form alternating (1 1 −1) layers, 4.1 Å apart.", "This is the lowest state found from 20 collinear starts. The list's distances and energies, per Eu or Os atom, are from rougher runs with fewer k-points, on the structure relaxed from parallel spins. With the two compared states relaxed and with the full k-points, this state lies 21 meV per Eu or Os atom below parallel spins. The list leaves out further states, from −15.8 up.", "The ground state's band edges weren't searched for again with spin–orbit coupling, so its gap with that may be too wide."]}}